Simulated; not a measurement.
{"formula": "C5H6OS", "space_group": "P2_12_12_1", "property": "relaxed structure and formation energy", "method": {"name": "r²SCAN+rVV10", "program": "dft", "known_error": "On molecular and organic crystals with hydrogen in our tests, none with a Hubbard U, it put 14 formation energies 0.1 eV per atom below their measured enthalpies, and made volumes 5% too small, on average. Its competing phases and elements may have used any of our builds. Put on one zero, their energies agreed within 0.13 meV per atom in nine of ten, but about one magnetic run in fifty ended in another state."}, "notes": ["The hull is built from a list of measured and predicted phases of these elements, in the same method. Most of those were relaxed by a learned potential and then loosely by DFT, which in a few left the potential's cell as it was.", "The formation energy leaves out zero-point energy, which matters with so much hydrogen.", "The cohesive energy is relative to free atoms, and not to free molecules.", "An organic compound can lie far above the hull and still keep, since its bonds change only over high barriers.", "The groups are judged by their atoms' distances, and leave out bonds to metals.", "A label such as C1 counts that element's sites, in the structure's order.", "The formation energy is relative to graphite, H₂ molecules, O₂ molecules and orthorhombic S₈.", "In a crystal of molecules, the gap in r²SCAN+rVV10 was typically 35 to 45% narrower than by G₀W₀ in our tests."], "values": {"formation_energy_eV_per_atom": -0.118, "energy_above_hull_meV_per_atom": 227, "cohesive_energy_eV_per_atom": 4.62, "band_gap_eV": 3.67, "gap_is_direct": false, "least_direct_gap_eV": 3.72, "density_g_per_cm3": 1.45, "volume_Å3_per_atom": 10.05, "magnetic_order": "none", "covalent_groups_of_non_metals_per_formula_unit": {"C5H6OS": 1}, "dimensions_of_bonding": 0, "is_polar": false, "nearest_neighbours_Å": {"C–H": 1.08, "C–O": 1.36, "C–S": 1.71}, "neighbours": {"C1 and C3": "1 H at 1.08 Å, 1 C at 1.37 Å and 1 S at 1.71 Å (C–C–S 111 to 112°)", "C2": "1 O at 1.36 Å and 2 C at 1.37 and 1.42 Å", "C4": "3 H at 1.09 Å and 1 O at 1.43 Å", "C5": "1 H at 1.08 Å and 2 C at 1.37 and 1.42 Å (C–C–C 112°)", "H1, H2, H3, H4, H5 and H6": "1 C at 1.08 to 1.09 Å", "O": "2 C at 1.36 and 1.43 Å (115° apart)", "S": "2 C at 1.71 Å (92° apart)"}, "lowest_mixture_of_other_formulas": [{"formula": "CH4", "space_group": "I-43m", "share_of_atoms": 0.385, "formation_energy_eV_per_atom": -0.258, "structure_is_from": "the Materials Project"}, {"formula": "C", "share_of_atoms": 0.308}, {"formula": "H2O", "space_group": "R-3", "share_of_atoms": 0.231, "formation_energy_eV_per_atom": -1.067, "structure_is_from": "the Materials Project"}, {"formula": "S", "share_of_atoms": 0.077}], "energy_above_that_mixture_meV_per_atom": 227}, "structure": {"cell": {"a": 6.542, "b": 6.971, "c": 11.465}, "sites": [["C", "4a", 0.0244, 0.1222, 0.3044], ["C", "4a", 0.0892, 0.0042, 0.393], ["C", "4a", 0.1393, 0.0268, 0.7656], ["C", "4a", 0.1985, 0.5688, 0.9913], ["C", "4a", 0.217, 0.0813, 0.8712], ["H", "4a", -0.0034, 0.0703, 0.7266], ["H", "4a", 0.1138, 0.7058, 0.2021], ["H", "4a", 0.1699, 0.7235, 0.9898], ["H", "4a", 0.1408, 0.1775, 0.9313], ["H", "4a", 0.1941, 0.4653, 0.5615], ["H", "4a", 0.2628, 0.5232, 0.9082], ["O", "4a", 0.0114, 0.4664, 0.0061], ["S", "4a", 0.2004, 0.127, 0.1936]], "relaxed_in": "r²SCAN+rVV10", "before_relaxation": {"source": "a measured one from the Crystallography Open Database", "space_group": "P2_12_12_1", "cell": {"a": 6.641, "b": 7.109, "c": 11.594}, "sites": [["C", "4a", 0.0277, 0.1199, 0.3046], ["C", "4a", 0.0877, 0.0047, 0.393], ["C", "4a", 0.1427, 0.0303, 0.7671], ["C", "4a", 0.1971, 0.5697, 0.9939], ["C", "4a", 0.2221, 0.0815, 0.8726], ["H", "4a", 0.046, 0.052, 0.741], ["H", "4a", 0.07, 0.686, 0.2], ["H", "4a", 0.168, 0.7, 0.983], ["H", "4a", 0.175, 0.155, 0.92], ["H", "4a", 0.22, 0.468, 0.546], ["H", "4a", 0.247, 0.528, 0.925], ["O", "4a", 0.0134, 0.4686, 0.0073], ["S", "4a", 0.202, 0.1218, 0.1959]]}}, "measured": ["Measured at 100 K: a = 6.641 Å, b = 7.109 Å and c = 11.594 Å (Blake et al., Acta Crystallographica B, 1999; COD 2105585). The relaxed volume is 4.5% smaller. In the measured cell, the relaxed fractional coordinates put every atom but H within 0.05 Å of its measured place, and every H within 0.39 Å. A measured place of H is often rough, above all where it was found with X-rays, which hardly see H and put it too near the atom that it is bonded to."], "notes_on_the_results": {"notes": ["DFT reaches this structure both by itself and after a learned potential has taken the relaxation's first steps. No distortion of lower symmetry was looked for, except any that an order of spins or orbitals brings, so the crystal may be unstable against one.", "The strongest bonds, judged by their lengths, form separate C₅H₆OS groups, and the shortest contact between those is H–H at 2.32 Å. Between atoms other than H it is O–S at 3.13 Å.", "No other structure of this formula was found to lie lower.", "No moments survive from a start with parallel spins.", "The band gap is indirect, from Γ to a point near k = (0.44, 0.23, 0). The least direct gap lies at a point near k = (0.44, 0, 0). Here k is in the reciprocal axes of the conventional cell."]}, "run_times": {"relaxation_and_ground_state": ["The learned potential PET-MAD, first guess at the structure, which DFT may not use (52 atoms): 19 s on 4 vCPUs (Intel Xeon).", "r²SCAN+rVV10 single point, 2 runs (52 atoms, 18 k-points, spin-polarised): 21 to 24 s each on 16 vCPUs (Intel Xeon).", "r²SCAN+rVV10 relaxation, 4 runs (52 atoms): from 12 s (72 k-points, 2 steps) to 25 s (18 k-points, 11 steps) on 16 vCPUs, summing to 73 s.", "r²SCAN+rVV10 single point with band energies, 4 runs (52 atoms, 18 k-points): from 13 s (bands at 20 k-points) to 29 s (bands at 59 k-points) on 16 vCPUs (Intel Xeon), summing to 83 s.", "Together these used 55 vCPU-minutes."]}}